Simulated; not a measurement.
{"material": "amorphous Hf₀.₉Sm₀.₁O₁.₉₅ on 4H-SiC", "family": "amorphous insulators on GaN and silicon carbide", "design": {"channel": "4H-SiC", "host": "Hf", "guest": "Sm", "share": 0.1, "nitrogen": 0}, "what": "one cell of amorphous Hf₀.₉Sm₀.₁O₁.₉₅", "formula": "Hf32Sm4O70", "method": "Quenched from the melt with the learned potential PET-MAD, which also gave the vibrations, and relaxed with its cell in r²SCAN (our DFT code). The gap with vibrations is from one snapshot, so its difference from the gap at rest is noisy. A gap is at Γ. It passes over one filled level for every 20 anions, and up to as many empty ones that are spread over fewer than ten atoms. The optical permittivity is from r²SCAN in VASP.", "check_against_measurements": {"summary": "Barriers for holes were compared with 18 photoemission values from three groups, mostly of simple oxides on GaN. A change of insulator within one group's values was 0.63 eV off, against 1.03 eV for predicting no change, but among the metal oxides alone it was hardly better than predicting no change. Barriers for electrons failed the same check (1.6 eV off, no better than no change), and oxynitrides, the interface's own dipole and the other properties are unchecked.", "properties": {"barrier for holes": {"bar": "missed, with an error in a change of 0.63 eV, where 0.5 was allowed and predicting no change gives 1.03", "least_change_taken_as_resolved": "0.65 eV"}}, "failed": {"barrier for electrons": "an error in a change of 1.63 eV, against a bar of 0.50 and 1.60 for predicting no change"}}, "known_limit": "Against 12 measured cases on GaN and SiC, ten of this method's conduction edges were within about 0.8 eV, as often high as low. MgO's was about 3 eV too low, and that of an oxide of Al and Ti 1.5 eV too high. So a change in the barrier for electrons between insulators was no better than predicting none. Where our DFT code holds a lanthanide's 4f shell in the core, it uses pslibrary's PAW files with an added f projector. That projector was set by agreement with VASP, so a repeat in VASP isn't wholly independent.", "caveats": ["The learned potential treated Sm as Y. DFT has Sm with its 4f shell in the core, so the edges leave out any 4f levels.", "By our own rule, a cell is partly crystallised if its cations' strongest Bragg peak is over half a perfect crystal's. Glassy ones have 0.15 to 0.4 of it, and some lie between.", "The hybrid's gaps of these glasses can miss those of real films by about 2 eV either way. Silica's is 9.9 eV against a measured 8.9 (Afanas'ev and Stesmans, 2000), and MgO's barriers on GaN are 2.3 eV for holes and 0.1 for electrons, against a measured 1.2 and 2.8 (Supardan and colleagues, 2019)."], "quench_ps": 14.4, "partly_crystallised": false, "density_g_cm3": 8.827, "optical_permittivity_zz": 4.072, "gap_ev": {"r2scan": 4.551, "hse06": 5.65, "dielectric_dependent_pbe0": 6.369, "dielectric_dependent_pbe0_with_vibrations": 6.215}, "cations": {"Hf": {"anions_around": 6.406, "median_bond_angstrom": 2.114}, "Sm": {"anions_around": 7.0, "median_bond_angstrom": 2.385}}, "largest_force_left_ev_angstrom": 0.041, "structure_from_learned_potential": {"lattice_angstrom": [[11.132, 0.0, 0.0], [0.0, 11.132, 0.0], [0.0, 0.0, 11.132]], "sites_fractional": [["Hf", 0.4001, 0.0893, 0.3363], ["O", 0.4682, 0.7281, 0.1559], ["O", 0.8159, 0.6664, 0.7072], ["Hf", 0.2655, 0.1941, 0.5785], ["O", 0.7012, 0.755, 0.0392], ["O", 0.8548, 0.4968, 0.2145], ["O", 0.6454, 0.2776, 0.7705], ["Sm", 0.5654, 0.8391, 0.2929], ["O", 0.8695, 0.8445, 0.9007], ["O", 0.55, 0.6296, 0.6368], ["O", 0.9809, 0.0021, 0.0672], ["O", 0.2779, 0.6995, 0.2997], ["O", 0.4638, 0.9868, 0.9495], ["O", 0.2519, 0.1701, 0.2423], ["Hf", 0.6918, 0.6701, 0.5402], ["Hf", 0.9849, 0.6779, 0.6411], ["Sm", 0.9362, 0.8342, 0.3509], ["O", 0.1223, 0.9566, 0.8701], ["Hf", 0.2379, 0.6531, 0.8548], ["Hf", 0.1643, 0.3424, 0.2046], ["O", 0.0243, 0.1993, 0.2163], ["Hf", 0.7687, 0.6706, 0.8869], ["Hf", 0.7298, 0.0859, 0.3341], ["O", 0.3641, 0.552, 0.4744], ["O", 0.5338, 0.4173, 0.302], ["O", 0.4307, 0.4227, 0.8089], ["O", 0.6654, 0.5377, 0.8675], ["Hf", 0.533, 0.816, 0.9898], ["O", 0.2978, 0.8668, 0.736], ["O", 0.2722, 0.0254, 0.4677], ["O", 0.9097, 0.5714, 0.9563], ["O", 0.7129, 0.2731, 0.9892], ["Hf", 0.3459, 0.0259, 0.8156], ["Hf", 0.9655, 0.2276, 0.4001], ["O", 0.1388, 0.692, 0.0448], ["Sm", 0.855, 0.3005, 0.1294], ["O", 0.2067, 0.4841, 0.9003], ["O", 0.8751, 0.6983, 0.4812], ["O", 0.1067, 0.9223, 0.3131], ["Hf", 0.65, 0.3654, 0.427], ["Hf", 0.0419, 0.8424, 0.9814], ["O", 0.0148, 0.6512, 0.3006], ["Hf", 0.4386, 0.3402, 0.1491], ["Hf", 0.021, 0.4267, 0.8958], ["Hf", 0.0499, 0.385, 0.6274], ["Sm", 0.5607, 0.1661, 0.6321], ["O", 0.4725, 0.2433, 0.9728], ["Hf", 0.8006, 0.203, 0.8234], ["O", 0.1296, 0.2966, 0.7987], ["O", 0.5625, 0.0135, 0.3734], ["Hf", 0.1244, 0.0417, 0.187], ["Hf", 0.5839, 0.39, 0.9033], ["Hf", 0.3021, 0.3143, 0.8801], ["O", 0.0442, 0.5429, 0.5315], ["Hf", 0.9226, 0.5188, 0.3957], ["O", 0.3733, 0.1934, 0.7341], ["O", 0.1775, 0.0781, 0.6981], ["O", 0.3589, 0.7441, 0.959], ["O", 0.798, 0.2717, 0.3148], ["O", 0.4852, 0.988, 0.6986], ["O", 0.3114, 0.4424, 0.2485], ["O", 0.0883, 0.7485, 0.7987], ["O", 0.7647, 0.898, 0.2747], ["O", 0.7527, 0.1037, 0.1515], ["O", 0.4147, 0.8155, 0.4997], ["O", 0.9103, 0.3416, 0.7596], ["O", 0.2526, 0.3774, 0.616], ["O", 0.9586, 0.2495, 0.9613], ["O", 0.6701, 0.8417, 0.5992], ["Hf", 0.4721, 0.8041, 0.667], ["O", 0.8948, 0.0579, 0.4024], ["O", 0.3427, 0.644, 0.7165], ["O", 0.938, 0.8714, 0.655], ["O", 0.5843, 0.6687, 0.3852], ["O", 0.2461, 0.1395, 0.93], ["O", 0.3554, 0.9192, 0.264], ["O", 0.043, 0.5318, 0.7473], ["O", 0.0941, 0.2234, 0.5269], ["O", 0.5461, 0.3833, 0.5695], ["O", 0.411, 0.2048, 0.4732], ["O", 0.7261, 0.0326, 0.9277], ["O", 0.197, 0.9178, 0.0789], ["O", 0.0502, 0.3921, 0.3352], ["O", 0.5998, 0.939, 0.1134], ["Hf", 0.7802, 0.923, 0.7387], ["Hf", 0.9752, 0.6023, 0.1341], ["O", 0.908, 0.3555, 0.5125], ["O", 0.6148, 0.7991, 0.8262], ["O", 0.5089, 0.175, 0.1991], ["O", 0.0504, 0.4321, 0.0876], ["Hf", 0.4125, 0.4903, 0.6318], ["O", 0.5248, 0.4589, 0.0621], ["Hf", 0.7931, 0.9219, 0.0782], ["Hf", 0.258, 0.8471, 0.4228], ["Hf", 0.0715, 0.1342, 0.8686], ["Hf", 0.427, 0.5754, 0.3221], ["O", 0.9285, 0.0702, 0.7869], ["O", 0.9267, 0.7858, 0.1258], ["O", 0.7493, 0.5092, 0.4614], ["O", 0.6672, 0.1929, 0.4709], ["Hf", 0.5912, 0.112, 0.0348], ["O", 0.7326, 0.0832, 0.6895], ["O", 0.2764, 0.3302, 0.0587], ["Hf", 0.2911, 0.7762, 0.1381], ["Hf", 0.1159, 0.9089, 0.6918], ["O", 0.1276, 0.7956, 0.5436]]}, "structure_after_r2scan": {"lattice_angstrom": [[11.025, -0.019, -0.074], [-0.019, 11.201, -0.235], [-0.074, -0.235, 11.329]], "sites_fractional": [["Hf", 0.4011, 0.0922, 0.3313], ["O", 0.4713, 0.7386, 0.1366], ["O", 0.8096, 0.6478, 0.7116], ["Hf", 0.265, 0.19, 0.5764], ["O", 0.6993, 0.7594, 0.0343], ["O", 0.8567, 0.5059, 0.2174], ["O", 0.6532, 0.2859, 0.7699], ["Sm", 0.5734, 0.8321, 0.2864], ["O", 0.8692, 0.8396, 0.8938], ["O", 0.5456, 0.6292, 0.6378], ["O", 0.977, 0.9955, 0.0707], ["O", 0.2883, 0.699, 0.2934], ["O", 0.4641, 0.9898, 0.9444], ["O", 0.2523, 0.1663, 0.2379], ["Hf", 0.6877, 0.6632, 0.5421], ["Hf", 0.9754, 0.6707, 0.6536], ["Sm", 0.9393, 0.8559, 0.3998], ["O", 0.1206, 0.9589, 0.87], ["Hf", 0.2325, 0.6442, 0.8556], ["Hf", 0.1629, 0.339, 0.2018], ["O", 0.0235, 0.1989, 0.2177], ["Hf", 0.7702, 0.666, 0.8914], ["Hf", 0.7295, 0.0903, 0.3259], ["O", 0.3524, 0.547, 0.486], ["O", 0.5292, 0.4147, 0.3076], ["O", 0.4327, 0.4187, 0.8097], ["O", 0.645, 0.5502, 0.8787], ["Hf", 0.5312, 0.8208, 0.9819], ["O", 0.2968, 0.8674, 0.7311], ["O", 0.2795, 0.0283, 0.4629], ["O", 0.9032, 0.5588, 0.9594], ["O", 0.7153, 0.2708, 0.985], ["Hf", 0.349, 0.0264, 0.8101], ["Hf", 0.9655, 0.2369, 0.3987], ["O", 0.1386, 0.6897, 0.0401], ["Sm", 0.8572, 0.3096, 0.13], ["O", 0.2111, 0.4796, 0.9091], ["O", 0.8738, 0.6918, 0.4928], ["O", 0.1055, 0.9243, 0.3105], ["Hf", 0.6485, 0.3645, 0.4274], ["Hf", 0.0439, 0.8415, 0.977], ["O", 0.0099, 0.6647, 0.3054], ["Hf", 0.4408, 0.3394, 0.1516], ["Hf", 0.0241, 0.4238, 0.9002], ["Hf", 0.0541, 0.3868, 0.6303], ["Sm", 0.5632, 0.167, 0.629], ["O", 0.4755, 0.2435, 0.9698], ["Hf", 0.8033, 0.2025, 0.824], ["O", 0.1351, 0.2967, 0.7968], ["O", 0.5642, 0.0159, 0.3657], ["Hf", 0.1199, 0.0378, 0.1872], ["Hf", 0.5863, 0.391, 0.9069], ["Hf", 0.3058, 0.3131, 0.8833], ["O", 0.0463, 0.5448, 0.5409], ["Hf", 0.9263, 0.5279, 0.3955], ["O", 0.3718, 0.1907, 0.7303], ["O", 0.1728, 0.0737, 0.6918], ["O", 0.3523, 0.7482, 0.9517], ["O", 0.7963, 0.2756, 0.3153], ["O", 0.4883, 0.9847, 0.699], ["O", 0.3083, 0.4375, 0.2534], ["O", 0.0891, 0.748, 0.7966], ["O", 0.774, 0.9029, 0.2714], ["O", 0.7553, 0.1063, 0.1481], ["O", 0.4097, 0.8129, 0.5026], ["O", 0.915, 0.3362, 0.7601], ["O", 0.2532, 0.3747, 0.6186], ["O", 0.9648, 0.2482, 0.9576], ["O", 0.6723, 0.8353, 0.5985], ["Hf", 0.4679, 0.8012, 0.6666], ["O", 0.8932, 0.0685, 0.4052], ["O", 0.3388, 0.6397, 0.7216], ["O", 0.932, 0.8613, 0.6556], ["O", 0.5764, 0.6635, 0.3903], ["O", 0.2494, 0.1406, 0.9227], ["O", 0.3554, 0.9186, 0.2631], ["O", 0.0488, 0.5304, 0.7574], ["O", 0.0946, 0.2248, 0.5241], ["O", 0.5501, 0.3878, 0.5707], ["O", 0.4084, 0.2099, 0.4691], ["O", 0.7266, 0.029, 0.9248], ["O", 0.1968, 0.9157, 0.079], ["O", 0.0498, 0.3963, 0.3333], ["O", 0.601, 0.9435, 0.1083], ["Hf", 0.773, 0.9215, 0.7475], ["Hf", 0.977, 0.6101, 0.139], ["O", 0.9113, 0.3623, 0.5136], ["O", 0.6162, 0.8043, 0.8216], ["O", 0.5122, 0.1766, 0.1965], ["O", 0.0505, 0.4331, 0.0909], ["Hf", 0.4124, 0.4872, 0.6379], ["O", 0.5323, 0.4525, 0.0701], ["Hf", 0.796, 0.9214, 0.0783], ["Hf", 0.2605, 0.8522, 0.4163], ["Hf", 0.0753, 0.1357, 0.8581], ["Hf", 0.4162, 0.5687, 0.3394], ["O", 0.9273, 0.0637, 0.7873], ["O", 0.9247, 0.7776, 0.1048], ["O", 0.7502, 0.5085, 0.4537], ["O", 0.6698, 0.1946, 0.4667], ["Hf", 0.5938, 0.1113, 0.0319], ["O", 0.7317, 0.0803, 0.6941], ["O", 0.277, 0.3273, 0.0607], ["Hf", 0.2935, 0.7752, 0.1334], ["Hf", 0.1135, 0.9048, 0.6933], ["O", 0.1238, 0.8163, 0.5304]]}, "run_times": ["r²SCAN and HSE06 on the channel's crystal in our DFT code (8 atoms): 8 s on 16 vCPUs (Intel Xeon).", "melt, quench and vibrations of the glass with PET-MAD, 6 runs (106 atoms): 2,158 to 2,263 s each on 4 vCPUs (AMD EPYC).", "r²SCAN relaxation of the glass in our DFT code, 6 runs (106 atoms): 263 to 581 s each on 16 vCPUs (Intel Xeon).", "levels of the glass in our DFT code, once with HSE06 and twice with dielectric-dependent PBE0, 6 runs (106 atoms): 691 to 991 s each on 16 vCPUs (Intel Xeon).", "melt and quench of the insulator on the channel with PET-MAD, 10 runs (286 atoms): 1,383 to 1,623 s each on 16 vCPUs (AMD EPYC).", "r²SCAN relaxation of the stack in our DFT code, 10 runs (382 atoms): 334 to 851 s each on 16 vCPUs (Intel Xeon)."]}